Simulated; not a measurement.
{"material": "amorphous SiO₂/largely crystalline HfO₂ with an oxide layer of 50% Ba and 50% Te", "family": "dipole layers between amorphous silica and largely crystalline hafnia", "design": {"dopant": "Te", "codopant": "Ba", "share": 50}, "added_cations_1e14_per_cm2": {"Ba": 3.63, "Te": 3.63}, "method": "Learned potentials made this structure. NEP89 quenched the two films, and PET-MAD relaxed them, and then, with every mass set to 25 u, melted the middle of the stack at 5000 K, held it at 3200 K for 4.5 ps, cooled it to 1400 K in 9 ps and then to 100 K, and relaxed it. r²SCAN at 500 eV (PAW, Γ point, dipole correction) then relaxed it for up to 12 steps, towards 0.12 eV/Å. Atoms tagged 0 stayed where the potentials put them, and those tagged 2 moved as one body. The undoped stacks' and crystalline oxides' values were calculated beforehand in the DFT code, with the same PAW files. A threshold shift is the vacuum step of a blank, which is the same stack with a layer of HfO₂, less this stack's.", "check_against_measurements": "This method missed its check: for six elements, differences between mean shifts were 0.32 V off, where 0.25 was allowed and predicting no change gives 0.44. That supports a large change's direction, and not its size. The other quantities are unchecked. No measured shift was compared for Ba. No measured shift was compared for Te.", "limits": "There is no silicon channel, gate metal or fixed charge, and the layer was put at the interface by hand. The potentials have no explicit long-range electrostatics. PET-MAD's energies favour large dipoles more than r²SCAN's do, so it probably exaggerates differences between layers. The slab's free faces can set its gap. The melt's height is fixed by an assumed volume for each oxide, which the added thickness mostly repeats.", "note": "This is one small glass. Its step scatters from glass to glass by 0.6 to 1.2 V, depending on the layer, so only the mean of many is a prediction. A state's shares are as the DFT code divides it among the atoms, and another division would give other shares.", "zero_of_the_shifts": "The blank only adds HfO₂ to HfO₂, which should shift nothing, yet its vacuum step lies 0.26 ± 0.05 V from that of the stack with no layer, for an unknown cause. So the zero of these shifts is unsure by about that much, and those from the blank were mostly more negative than the measured ones.", "threshold_shift_of_all_cells_V": {"mean": -1.042, "standard_error": 0.08, "cells": 127, "mean_from_the_stack_with_no_layer": -0.766}, "r2SCAN": {"vacuum_step_hafnia_less_silica_eV": -1.259, "slab_gap_eV": 3.189, "highest_filled_state_shares": {"O": 0.81, "Si": 0.04, "Hf": 0.01, "Ba": 0.0, "Te": 0.13}, "lowest_empty_state_shares": {"O": 0.46, "Si": 0.02, "Hf": 0.07, "Ba": 0.01, "Te": 0.44}, "threshold_shift_V": 0.283, "largest_force_left_eV_per_angstrom": 0.074, "dopants": {"Ba": {"effective_coordination_number": 5.4, "oxygen_bond_angstrom": 2.706, "share_of_its_oxygens_on_Si": 0.52, "share_of_its_oxygens_on_Hf": 0.52}, "Te": {"effective_coordination_number": 3.85, "oxygen_bond_angstrom": 2.007, "share_of_its_oxygens_on_Si": 0.53, "share_of_its_oxygens_on_Hf": 0.53}}, "Si_O_Si_bridges": 42, "oxygens_on_one_Si": 13, "O_O_bonds": 0}, "structure_from_the_learned_potentials": {"cell_angstrom": [10.5, 10.5, 30.0], "elements": "O O O O O O Si O Si Si Si O O O O O Si Si Si O O O O O O Si Si Si O O O Si O O O O Si O O O O Si O O O O Si Si O O Si Si O O Si O O O O O Si Si Si Si O O O Si O O O Si O O Hf O O Hf O Hf O O O Hf O Hf O O O O Hf O Hf Hf Hf Hf O O O O O O Hf O O O Hf O Hf O O O O Hf O O Hf Hf O O O Hf O O Hf O Hf O O O Hf Hf O O O Hf Hf O O O O Hf O O Ba O Ba Ba O Te Te Ba O O O Te O O O O O O Te O", "tags": "10111001101101000101001001100010000101111001000010001111001111100101010121112212222122111221211121121122211112112222121221122112211122122111222111111111111111111111", "positions_angstrom": [[8.012, 2.692, 9.981], [5.072, 6.774, 6.712], [5.08, 6.804, 10.12], [7.728, 4.004, 11.92], [8.593, 9.407, 12.386], [7.881, 7.636, 6.375], [1.552, 8.604, 6.717], [6.584, 8.674, 11.18], [4.854, 5.261, 9.679], [4.148, 9.952, 6.55], [7.942, 2.417, 12.516], [4.043, 4.685, 10.996], [2.979, 3.093, 6.619], [1.649, 3.256, 14.358], [3.766, 5.393, 8.442], [9.77, 1.144, 8.806], [4.413, 2.364, 6.851], [4.813, 8.137, 13.552], [8.202, 1.289, 9.21], [6.306, 4.52, 9.5], [1.189, 4.68, 8.201], [5.832, 3.13, 6.543], [2.232, 0.231, 12.752], [2.469, 7.542, 7.582], [9.342, 5.638, 5.654], [1.571, 7.432, 11.41], [3.27, 9.963, 11.782], [9.357, 4.074, 6.1], [6.7, 7.83, 8.566], [0.802, 9.751, 7.581], [1.034, 6.671, 10.084], [0.252, 5.694, 9.062], [4.373, 0.968, 6.002], [9.897, 6.681, 8.062], [2.63, 5.498, 6.119], [7.649, 6.293, 10.634], [3.447, 0.871, 9.004], [7.404, 2.699, 14.07], [0.598, 10.048, 10.287], [3.624, 3.592, 16.049], [0.375, 8.051, 12.367], [7.42, 2.819, 6.822], [1.883, 1.278, 8.82], [3.752, 4.503, 13.537], [0.444, 3.66, 6.012], [4.423, 2.023, 8.439], [1.805, 4.212, 6.744], [0.62, 0.262, 8.82], [6.218, 8.083, 14.358], [3.784, 10.035, 8.142], [9.432, 7.019, 6.521], [6.34, 7.835, 6.989], [4.583, 9.495, 12.675], [9.583, 4.813, 9.926], [6.573, 7.418, 10.116], [3.48, 8.188, 14.54], [8.34, 2.939, 5.414], [7.462, 1.465, 7.756], [4.792, 6.746, 12.706], [3.718, 0.501, 10.579], [2.804, 4.245, 14.864], [7.888, 4.405, 10.262], [3.739, 5.568, 12.348], [3.541, 6.37, 7.167], [8.438, 3.956, 7.498], [7.752, 10.448, 9.931], [2.795, 9.296, 5.844], [7.975, 2.684, 15.569], [5.598, 9.187, 6.424], [9.485, 1.985, 12.463], [0.24, 7.899, 5.978], [7.422, 10.078, 11.464], [7.791, 3.006, 22.567], [6.535, 8.167, 20.641], [2.51, 6.583, 20.304], [8.802, 6.545, 18.745], [7.79, 10.007, 22.568], [3.952, 1.252, 23.065], [6.343, 7.005, 18.311], [1.287, 6.501, 24.16], [7.835, 1.254, 24.525], [10.319, 6.503, 22.766], [10.318, 3.003, 22.768], [4.827, 1.139, 19.102], [2.582, 4.752, 24.536], [1.287, 3.001, 24.16], [10.272, 9.885, 14.606], [8.672, 3.063, 18.681], [8.765, 1.29, 20.802], [7.834, 4.754, 24.523], [6.542, 3.001, 24.154], [1.261, 8.393, 20.376], [9.204, 4.752, 23.052], [2.352, 2.866, 20.378], [7.662, 6.461, 20.393], [7.886, 9.844, 20.395], [0.141, 1.252, 24.58], [0.181, 1.048, 17.267], [5.204, 8.97, 16.884], [5.395, 1.251, 24.586], [8.941, 4.85, 21.014], [8.129, 6.119, 15.922], [1.288, 10.001, 24.16], [0.14, 4.753, 24.582], [2.541, 6.505, 22.579], [3.602, 9.922, 18.896], [9.657, 9.994, 16.538], [3.25, 4.703, 20.739], [10.123, 1.619, 19.118], [10.317, 10.001, 22.769], [7.214, 3.755, 16.615], [3.336, 2.459, 18.691], [5.065, 10.002, 22.773], [6.541, 6.501, 24.154], [2.582, 1.255, 24.537], [5.394, 8.251, 24.585], [2.44, 9.959, 20.532], [9.205, 1.252, 23.053], [1.02, 6.233, 19.109], [2.54, 3.006, 22.577], [7.792, 6.506, 22.567], [10.316, 7.811, 19.036], [3.705, 6.892, 18.724], [2.582, 8.254, 24.534], [3.954, 8.251, 23.063], [9.085, 8.21, 20.856], [5.089, 8.38, 19.198], [5.394, 4.752, 24.585], [7.834, 8.253, 24.522], [2.719, 8.539, 11.183], [6.594, 7.36, 16.397], [7.699, 3.294, 20.465], [0.14, 8.25, 24.582], [5.065, 3.002, 22.773], [6.505, 4.9, 20.174], [6.542, 10.0, 24.155], [9.205, 8.252, 23.052], [7.689, 9.181, 16.439], [4.809, 6.35, 16.07], [3.812, 8.258, 20.933], [5.066, 6.501, 22.771], [3.952, 4.751, 23.064], [2.54, 10.008, 22.578], [0.707, 3.251, 19.455], [1.325, 2.79, 11.91], [5.3, 1.201, 17.062], [4.921, 4.497, 18.124], [2.461, 1.391, 16.11], [3.721, 1.188, 20.954], [3.132, 7.217, 16.179], [8.929, 4.69, 17.138], [8.332, 6.716, 13.095], [7.022, 1.035, 12.128], [1.142, 0.935, 20.31], [6.06, 2.364, 19.9], [10.494, 10.044, 12.601], [7.963, 1.14, 16.136], [6.281, 10.167, 19.226], [9.211, 9.984, 18.837], [0.201, 8.478, 17.188], [9.446, 3.396, 15.698], [2.206, 5.761, 15.361], [6.2, 10.445, 15.962], [2.231, 6.175, 12.239]]}, "structure_after_r2SCAN": {"cell_angstrom": [10.5, 10.5, 30.0], "elements": "O O O O O O Si O Si Si Si O O O O O Si Si Si O O O O O O Si Si Si O O O Si O O O O Si O O O O Si O O O O Si Si O O Si Si O O Si O O O O O Si Si Si Si O O O Si O O O Si O O Hf O O Hf O Hf O O O Hf O Hf O O O O Hf O Hf Hf Hf Hf O O O O O O Hf O O O Hf O Hf O O O O Hf O O Hf Hf O O O Hf O O Hf O Hf O O O Hf Hf O O O Hf Hf O O O O Hf O O Ba O Ba Ba O Te Te Ba O O O Te O O O O O O Te O", "tags": "10111001101101000101001001100010000101111001000010001111001111100101010121112212222122111221211121121122211112112222121221122112211122122111222111111111111111111111", "positions_angstrom": [[8.024, 2.688, 9.971], [5.072, 6.774, 6.712], [5.102, 6.752, 10.071], [7.686, 3.97, 11.903], [8.626, 9.4, 12.327], [7.881, 7.636, 6.375], [1.552, 8.604, 6.717], [6.63, 8.607, 11.149], [4.869, 5.211, 9.645], [4.148, 9.952, 6.55], [7.853, 2.356, 12.458], [4.042, 4.602, 10.922], [2.979, 3.093, 6.619], [1.554, 3.266, 13.991], [3.766, 5.393, 8.442], [9.77, 1.144, 8.806], [4.413, 2.364, 6.851], [4.848, 8.025, 13.41], [8.202, 1.289, 9.21], [6.314, 4.47, 9.448], [1.189, 4.68, 8.201], [5.832, 3.13, 6.543], [2.281, 0.164, 12.771], [2.469, 7.542, 7.582], [9.342, 5.638, 5.654], [1.615, 7.414, 11.375], [3.309, 9.937, 11.767], [9.357, 4.074, 6.1], [6.7, 7.83, 8.566], [0.802, 9.751, 7.581], [1.042, 6.68, 10.053], [0.252, 5.694, 9.062], [4.373, 0.968, 6.002], [9.897, 6.681, 8.062], [2.63, 5.498, 6.119], [7.66, 6.217, 10.58], [3.447, 0.871, 9.004], [7.27, 2.559, 13.998], [0.612, 10.042, 10.267], [3.414, 3.392, 15.855], [0.416, 8.042, 12.321], [7.42, 2.819, 6.822], [1.883, 1.278, 8.82], [3.799, 4.463, 13.483], [0.444, 3.66, 6.012], [4.423, 2.023, 8.439], [1.805, 4.212, 6.744], [0.62, 0.262, 8.82], [6.262, 7.909, 14.198], [3.784, 10.035, 8.142], [9.432, 7.019, 6.521], [6.34, 7.835, 6.989], [4.646, 9.437, 12.601], [9.616, 4.784, 9.939], [6.587, 7.361, 10.094], [3.511, 8.062, 14.38], [8.34, 2.939, 5.414], [7.462, 1.465, 7.756], [4.814, 6.66, 12.549], [3.721, 0.497, 10.57], [2.703, 4.152, 14.666], [7.874, 4.397, 10.255], [3.746, 5.483, 12.27], [3.541, 6.37, 7.167], [8.438, 3.956, 7.498], [7.77, 10.42, 9.888], [2.795, 9.296, 5.844], [7.923, 2.49, 15.461], [5.598, 9.187, 6.424], [9.387, 1.912, 12.396], [0.24, 7.899, 5.978], [7.423, 10.033, 11.413], [7.75, 2.747, 22.255], [6.498, 7.937, 20.391], [2.496, 6.326, 20.006], [8.774, 6.159, 18.434], [7.75, 9.748, 22.256], [3.912, 0.993, 22.752], [6.352, 6.749, 18.109], [1.246, 6.242, 23.847], [7.794, 0.995, 24.212], [10.278, 6.244, 22.453], [10.277, 2.744, 22.455], [4.77, 0.891, 18.743], [2.541, 4.493, 24.223], [1.247, 2.742, 23.848], [10.306, 9.759, 14.487], [8.715, 2.914, 18.428], [8.717, 1.052, 20.498], [7.794, 4.494, 24.21], [6.501, 2.741, 23.842], [1.235, 8.141, 20.044], [9.164, 4.493, 22.74], [2.354, 2.617, 20.079], [7.576, 6.195, 20.094], [7.853, 9.596, 20.101], [0.1, 0.992, 24.268], [0.213, 0.804, 17.065], [5.255, 8.732, 16.677], [5.354, 0.992, 24.273], [8.878, 4.602, 20.702], [8.196, 5.924, 15.683], [1.247, 9.741, 23.848], [0.1, 4.494, 24.269], [2.5, 6.246, 22.266], [3.564, 9.654, 18.593], [9.631, 9.761, 16.418], [3.238, 4.457, 20.44], [10.129, 1.43, 18.873], [10.276, 9.742, 22.457], [7.256, 3.64, 16.484], [3.296, 2.211, 18.392], [5.025, 9.742, 22.46], [6.5, 6.241, 23.841], [2.541, 0.996, 24.224], [5.353, 7.991, 24.273], [2.405, 9.714, 20.222], [9.164, 0.993, 22.74], [1.001, 5.938, 18.833], [2.499, 2.747, 22.265], [7.751, 6.246, 22.255], [10.283, 7.48, 18.772], [3.684, 6.653, 18.426], [2.542, 7.995, 24.222], [3.913, 7.992, 22.75], [9.041, 7.919, 20.52], [5.076, 8.149, 18.934], [5.354, 4.492, 24.273], [7.793, 7.994, 24.21], [2.748, 8.528, 11.133], [6.624, 7.096, 16.185], [7.628, 3.05, 20.172], [0.099, 7.991, 24.27], [5.025, 2.742, 22.46], [6.403, 4.646, 19.98], [6.501, 9.741, 23.842], [9.164, 7.992, 22.74], [7.7, 8.933, 16.215], [4.79, 6.169, 15.86], [3.777, 8.012, 20.633], [5.025, 6.241, 22.458], [3.912, 4.492, 22.752], [2.499, 9.748, 22.266], [0.711, 3.045, 19.189], [1.108, 2.743, 11.587], [5.197, 0.948, 16.708], [4.879, 4.236, 17.819], [2.337, 1.176, 15.58], [3.728, 0.922, 20.638], [3.142, 7.079, 16.009], [9.052, 4.487, 16.925], [8.492, 6.648, 13.032], [6.942, 0.97, 12.044], [1.121, 0.71, 20.059], [6.06, 2.153, 19.397], [10.512, 10.005, 12.554], [7.881, 0.932, 16.014], [6.245, 9.937, 18.968], [9.173, 9.742, 18.561], [0.145, 8.182, 16.947], [9.436, 3.08, 15.526], [2.15, 5.659, 15.224], [6.204, 10.196, 15.706], [2.252, 6.135, 12.173]]}, "run_times": ["melt and quench of 2 cells with the learned potential PET-MAD, 64 runs (164 atoms): 2,436 to 5,922 s each on 4 vCPUs (AMD EPYC, Intel Xeon).", "r²SCAN relaxation, 127 runs (164 atoms): 134 to 1,048 s each on 16 vCPUs (AMD EPYC, Intel Xeon).", "HSE06 single point, 4 runs (164 atoms): 400 to 877 s each on 16 vCPUs (AMD EPYC, Intel Xeon)."]}